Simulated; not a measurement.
{"formula": "SrRhPuO6", "space_group": "P-31c", "property": "magnetic ordering temperature, exchange couplings and magnons", "method": {"name": "r²SCAN+U (U = 1 eV on Pu) fit to collinear orders' energies, with a classical Monte Carlo", "program": "The DFT code and UppASD 6.0.2", "known_error": "Our tests had too few crystals with such spins to give its error."}, "notes": ["These values belong to the calculated collinear order, which may well not be the real one, and another order would have others.", "The couplings are from the energies of collinear orders, with the relaxed crystal held. 10 runs were made, in cells of up to 36 atoms. The k-meshes have 40 to 75 points.", "The Curie–Weiss temperature is much rougher than an ordering temperature, and can have the wrong sign where couplings compete.", "With the same couplings, quantum spins S would have mean-field and Curie–Weiss temperatures (S + 1)/S times as large as these classical ones.", "With a U the couplings and magnons may still be too strong. Classical spins order too low, which can hide that in the temperature.", "The remaining notes are on the crystal's structure and ground state.", "With spin–orbit coupling a gap in r²SCAN+U is usually too narrow, so it needn't be nearer the real one than the gap without.", "r²SCAN+U can choose the wrong magnetic order, or give one to a crystal that really has none."], "caution": "Some of these results are doubtful; see the notes after them.", "values": {"neel_temperature_K": null}, "structure": {"cell": {"a": 5.223, "c": 11.17}, "sites": [["Sr", "2b", 0, 0, 0], ["Rh", "2c", "1/3", "2/3", 0.25], ["Pu", "2d", "2/3", "1/3", 0.25], ["O", "12i", 0.0022, 0.3592, 0.1489]], "relaxed_in": "r²SCAN+U (U = 1 eV on Pu)", "starting_structure": "a calculated one from the Alexandria database"}, "ground_state": {"method": "r²SCAN+U", "program": "dft", "energy_above_hull_meV_per_atom": 111, "magnetic_order": "antiferromagnetic", "kind_of_order_is_decided_in_this_method": false}, "notes_on_the_results": {"notes": ["Because of the f moments of Pu, none of the figures below is given as a value.", "They are fitted to E = −Σ J e·e over pairs of unit vectors, so a positive J favours parallel spins. There are 3 couplings, out to 8.2 Å, which take in those of longer bonds. The fit misses the energies by 0.00 meV per spin, where those energies span 3.7 meV per spin. The spins are Pu 1.0 μB, as their shares of the net moment when all are parallel. Spin–orbit coupling is left out, and the functional describes the f moments of Pu badly, so what follows may be far from the truth.", "The chief couplings in meV, each with the first atom's number of such neighbours and how their spins lie: Pu–Pu +0.86 (6 at 5.22 Å, parallel), +0.01 (6 at 6.35 Å, opposed), −0.05 (6 at 8.22 Å, opposed).", "All of one atom's couplings add up to: Pu +5.40 meV. In such a sum each counts as positive where it favours this order. In the model, parallel spins lie 0.25 meV per spin above this order, with the structure held.", "In the model this order is stable against every small turn, so no spiral, canting or other order lies lower.", "In a classical Monte Carlo (UppASD) it orders at 14 K, against 21 K in mean field. The Curie–Weiss temperature is +19 K for these classical spins.", "Magnons, by UppASD's linear spin-wave theory without anisotropy: their band is 16 meV wide, and long waves travel at 1.3 km/s in the fastest direction and 0.42 in the slowest.", "The remaining notes are on the crystal's structure and ground state.", "The ground state's moments on plutonium are the spins alone, without the orbital moments that spin–orbit coupling brings. The real moments on plutonium, and their order, may be quite different, or they may vanish.", "The magnetic order is undecided, since the lowest states are too close to rank with confidence."]}, "run_times": {"this_property": ["r²SCAN+U single point, 2 runs (18 atoms, 75 k-points, spin-polarised): 62 s to 1.7 min each on 4 vCPUs (Intel Xeon).", "r²SCAN+U single point, 8 runs (36 atoms, spin-polarised): from 24 s to 2.9 min (both of those: 40 k-points) on 16 vCPUs, summing to 12 min.", "UppASD, classical Heisenberg Monte Carlo temperature scan with the model's ground state and spin waves (2 spins and 18 couplings per cell, supercells of some thousands of spins): 38 s on 16 vCPUs (AMD EPYC).", "Together these used 3.6 vCPU-hours."]}}